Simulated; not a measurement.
{"formula": "Pd9Cu2Au", "space_group": "P4/mmm", "property": "electric field gradients and quadrupole couplings", "method": {"name": "r²SCAN", "program": "dft", "known_error": "In our tests on 74 crystals, none a known magnet or with a U, 83 quadrupole couplings lay typically 10% from the measured ones, but small ones can be far off, and in four salts with nearly degenerate d orbitals Fe's Mössbauer splittings were mostly 1.6 to 3 times too large."}, "notes": ["Spin–orbit coupling is left out, which can move the gradients at and beside Au. In our tests it moved some heavy elements' by next to nothing, and Bi's in Bi₂Se₃ by over half."], "caution": "Some of these results are doubtful; see the notes after them.", "structure": {"cell": {"a": 3.887, "c": 11.604}, "sites": [["Pd", "1a", 0, 0, 0], ["Pd", "2e", 0, 0.5, 0.5], ["Pd", "2g", 0, 0, 0.3385], ["Pd", "4i", 0, 0.5, 0.1762], ["Cu", "2h", 0.5, 0.5, 0.3376], ["Au", "1c", 0.5, 0.5, 0]], "relaxed_in": "r²SCAN", "starting_structure": "a calculated one from the Alexandria database"}, "values": {"sites": null}, "ground_state": {"method": "r²SCAN", "program": "dft", "energy_above_hull_meV_per_atom": 2, "magnetic_order": "ferromagnetic", "kind_of_order_is_decided_in_this_method": false}, "notes_on_the_results": {"notes": ["The run for the nuclei lost most of the crystal's weak moments, so its values aren't those of the magnetic state.", "The gradients are for atoms at rest. Vzz is the tensor's principal value of largest size, in 10²¹ V/m², and η its asymmetry. C_Q is the size of eQVzz/h, for ¹⁹⁷Au, which has spin 3/2 and Q = +547 mb (Stone, IAEA, INDC(NDS)-0833, 2021). A site's number counts its element's sites in the structure's order. None is given as a value, since a gradient at Au didn't settle.", "The gradient at Au didn't settle, since its Vzz of about +0.33 changes by 0.19 on a coarser mesh of k-points.", "Vzz at other sites: Pd1 +2.54, Pd2 −1.77, Pd3 +1.69, Pd4 +2.03, Cu −0.12.", "At another element's site that isn't called unsure, a coarser mesh of k-points may change the gradient by up to a quarter, or by 0.04 × 10²¹ V/m² where it is small.", "The remaining notes are on the crystal's structure and ground state.", "The magnetic order is undecided, since the lowest states are too close to rank with confidence. DFT often gives a metal weak moments that the real one lacks, so this one's may not be real."]}, "run_times": {"this_property": ["r²SCAN single point with electric field gradients, 2 runs (12 atoms, spin-polarised, 800 eV cutoff): 75 s (486 k-points) and 2.6 min (1,024 k-points) on 16 vCPUs (AMD EPYC)."]}}